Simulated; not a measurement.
{"material": "amorphous SiO₂/largely crystalline HfO₂ with an oxide layer of 50% Lu and 50% V", "family": "dipole layers between amorphous silica and largely crystalline hafnia", "design": {"dopant": "V", "codopant": "Lu", "share": 50}, "added_cations_1e14_per_cm2": {"Lu": 3.63, "V": 3.63}, "method": "Learned potentials made this structure. NEP89 quenched the two films, and PET-MAD relaxed them, and then, with every mass set to 25 u, melted the middle of the stack at 5000 K, held it at 3200 K for 4.5 ps, cooled it to 1400 K in 9 ps and then to 100 K, and relaxed it. r²SCAN at 500 eV (PAW, Γ point, dipole correction) then relaxed it for up to 12 steps, towards 0.12 eV/Å. Atoms tagged 0 stayed where the potentials put them, and those tagged 2 moved as one body. The undoped stacks' and crystalline oxides' values were calculated beforehand in the DFT code, with the same PAW files. A threshold shift is the vacuum step of a blank, which is the same stack with a layer of HfO₂, less this stack's.", "check_against_measurements": "This method missed its check: for six elements, differences between mean shifts were 0.32 V off, where 0.25 was allowed and predicting no change gives 0.44. That supports a large change's direction, and not its size. The other quantities are unchecked. No measured shift was compared for Lu. No measured shift was compared for V.", "limits": "There is no silicon channel, gate metal or fixed charge, and the layer was put at the interface by hand. The potentials have no explicit long-range electrostatics. PET-MAD's energies favour large dipoles more than r²SCAN's do, so it probably exaggerates differences between layers. The slab's free faces can set its gap. The melt's height is fixed by an assumed volume for each oxide, which the added thickness mostly repeats.", "note": "This is one small glass. Its step scatters from glass to glass by 0.6 to 1.2 V, depending on the layer, so only the mean of many is a prediction. A state's shares are as the DFT code divides it among the atoms, and another division would give other shares.", "zero_of_the_shifts": "The blank only adds HfO₂ to HfO₂, which should shift nothing, yet its vacuum step lies 0.26 ± 0.05 V from that of the stack with no layer, for an unknown cause. So the zero of these shifts is unsure by about that much, and those from the blank were mostly more negative than the measured ones. This layer's mean shift is negative from the blank and positive from the stack with no layer, so the calculation doesn't show which way it moves a threshold.", "threshold_shift_of_all_cells_V": {"mean": -0.132, "standard_error": 0.076, "cells": 128, "mean_from_the_stack_with_no_layer": 0.132}, "r2SCAN": {"vacuum_step_hafnia_less_silica_eV": -0.49, "slab_gap_eV": 1.545, "highest_filled_state_shares": {"O": 0.95, "Si": 0.0, "Hf": 0.05, "Lu": 0.0, "V": 0.0}, "lowest_empty_state_shares": {"O": 0.27, "Si": 0.01, "Hf": 0.01, "Lu": 0.01, "V": 0.7}, "threshold_shift_V": -0.486, "largest_force_left_eV_per_angstrom": 0.288, "dopants": {"Lu": {"effective_coordination_number": 6.07, "oxygen_bond_angstrom": 2.256, "share_of_its_oxygens_on_Si": 0.25, "share_of_its_oxygens_on_Hf": 0.62}, "V": {"effective_coordination_number": 3.62, "oxygen_bond_angstrom": 1.713, "share_of_its_oxygens_on_Si": 0.14, "share_of_its_oxygens_on_Hf": 0.29}}, "Si_O_Si_bridges": 42, "oxygens_on_one_Si": 12, "O_O_bonds": 0}, "structure_from_the_learned_potentials": {"cell_angstrom": [10.5, 10.5, 30.0], "elements": "O O O O O O Si O Si Si Si O O O O O Si Si Si O O O O O O Si Si Si O O O Si O O O O Si O O O O Si O O O O Si Si O O Si Si O O Si O O O O O Si Si Si Si O O O Si O O O Si O O Hf O O Hf O Hf O O O Hf O Hf O O O O Hf O Hf Hf Hf Hf O O O O O O Hf O O O Hf O Hf O O O O Hf O O Hf Hf O O O Hf O O Hf O Hf O O O Hf Hf O O O Hf Hf O O O O Hf O O Lu V O O O O O O Lu O Lu O O O Lu O V O O V O O O V", "tags": "101110011011010001010010011000100001011110010000100011110011111001010101211122122221221112212111211211222111121122221212211221122111221221112221111111111111111111111111", "positions_angstrom": [[8.031, 2.363, 10.367], [5.072, 6.774, 6.71], [6.439, 5.634, 9.904], [6.526, 3.184, 12.233], [1.968, 8.165, 11.815], [7.881, 7.636, 6.372], [1.552, 8.604, 6.715], [6.102, 8.596, 11.086], [4.76, 5.506, 9.855], [4.148, 9.952, 6.547], [8.846, 5.06, 13.192], [3.927, 6.742, 10.569], [2.979, 3.093, 6.617], [4.189, 2.049, 12.418], [3.766, 5.393, 8.439], [9.77, 1.144, 8.804], [4.413, 2.364, 6.848], [5.898, 8.646, 12.73], [8.202, 1.289, 9.208], [4.495, 4.193, 10.811], [1.189, 4.68, 8.199], [5.832, 3.13, 6.54], [2.348, 0.092, 12.515], [2.469, 7.542, 7.579], [9.342, 5.638, 5.651], [2.39, 6.781, 11.084], [3.907, 0.487, 12.085], [9.357, 4.074, 6.098], [6.7, 7.83, 8.564], [0.802, 9.751, 7.578], [1.25, 6.523, 9.992], [0.252, 5.694, 9.06], [4.373, 0.968, 6.0], [9.897, 6.681, 8.059], [2.63, 5.498, 6.116], [8.363, 7.615, 10.33], [3.447, 0.871, 9.001], [9.055, 3.537, 12.622], [0.745, 9.977, 10.275], [4.894, 9.983, 12.838], [7.912, 5.778, 12.089], [7.42, 2.819, 6.82], [1.883, 1.278, 8.818], [9.216, 1.286, 18.222], [0.444, 3.66, 6.01], [4.423, 2.023, 8.437], [1.805, 4.212, 6.742], [0.62, 0.262, 8.818], [5.193, 7.383, 13.452], [3.784, 10.035, 8.14], [9.432, 7.019, 6.519], [6.34, 7.835, 6.986], [10.327, 6.735, 16.771], [9.409, 5.227, 9.978], [7.201, 8.686, 9.897], [2.265, 5.481, 12.102], [8.34, 2.939, 5.412], [7.462, 1.465, 7.753], [1.121, 3.594, 14.071], [3.864, 0.429, 10.484], [4.958, 3.466, 12.183], [8.02, 6.022, 10.476], [9.115, 2.076, 19.644], [3.541, 6.37, 7.165], [8.438, 3.956, 7.496], [7.689, 10.235, 9.644], [2.795, 9.296, 5.842], [7.964, 2.484, 12.007], [5.598, 9.187, 6.422], [10.254, 9.662, 15.408], [0.24, 7.899, 5.976], [1.174, 9.606, 11.786], [7.737, 3.076, 22.57], [0.636, 5.236, 20.86], [1.878, 6.802, 20.67], [7.717, 2.789, 19.924], [7.736, 10.077, 22.57], [3.898, 1.322, 23.067], [9.167, 1.845, 14.986], [1.232, 6.571, 24.162], [7.78, 1.324, 24.527], [10.264, 6.573, 22.768], [10.264, 3.073, 22.77], [7.207, 7.082, 20.216], [2.527, 4.822, 24.538], [1.233, 3.071, 24.163], [3.46, 8.246, 21.05], [3.698, 9.479, 18.769], [4.285, 0.983, 20.466], [7.78, 4.823, 24.525], [6.487, 3.07, 24.157], [0.916, 8.607, 20.566], [9.15, 4.822, 23.055], [0.166, 8.647, 17.005], [1.598, 3.525, 20.663], [2.581, 9.982, 20.305], [0.086, 1.322, 24.583], [10.363, 3.078, 19.576], [10.335, 5.837, 13.275], [5.34, 1.321, 24.588], [5.93, 2.221, 15.31], [2.612, 6.702, 18.805], [1.233, 10.07, 24.163], [0.086, 4.823, 24.584], [2.486, 6.575, 22.581], [3.382, 1.286, 14.865], [8.669, 5.671, 16.65], [6.134, 0.674, 18.039], [3.613, 8.084, 17.455], [10.263, 10.071, 22.771], [9.29, 0.937, 20.801], [2.288, 3.666, 18.754], [5.011, 10.071, 22.775], [6.487, 6.57, 24.156], [2.527, 1.325, 24.539], [5.34, 8.32, 24.588], [6.89, 8.922, 17.171], [9.15, 1.322, 23.055], [1.668, 1.362, 20.322], [2.485, 3.076, 22.58], [7.738, 6.575, 22.57], [3.817, 4.981, 18.757], [2.372, 6.063, 14.69], [2.528, 8.324, 24.536], [3.899, 8.321, 23.065], [8.783, 8.246, 20.879], [6.889, 4.233, 18.986], [5.34, 4.821, 24.588], [7.779, 8.323, 24.524], [5.09, 3.214, 18.772], [9.787, 9.659, 19.869], [8.706, 10.216, 14.04], [0.086, 8.32, 24.585], [5.011, 3.071, 22.775], [8.182, 5.856, 18.983], [6.487, 10.07, 24.157], [9.151, 8.321, 23.054], [3.388, 1.362, 17.886], [3.867, 3.746, 16.086], [7.542, 3.939, 17.164], [5.011, 6.57, 22.773], [3.898, 4.821, 23.066], [2.485, 10.078, 22.581], [3.27, 4.899, 20.806], [1.192, 1.773, 18.209], [0.077, 2.744, 15.334], [4.56, 4.177, 13.616], [8.994, 8.959, 18.168], [7.661, 10.27, 15.813], [2.151, 8.767, 16.241], [0.918, 10.002, 18.511], [5.121, 8.651, 16.357], [4.576, 6.004, 14.921], [4.394, 6.131, 17.096], [7.562, 1.729, 16.668], [1.083, 1.527, 15.979], [8.14, 1.052, 12.665], [7.467, 7.168, 16.465], [1.805, 10.317, 14.771], [8.364, 5.105, 14.711], [4.37, 2.678, 14.94], [7.362, 8.954, 13.382], [5.676, 5.643, 19.788], [4.731, 1.397, 18.831], [6.429, 8.352, 19.059], [10.251, 3.766, 16.568], [0.068, 9.784, 12.935], [1.43, 5.24, 13.601]]}, "structure_after_r2SCAN": {"cell_angstrom": [10.5, 10.5, 30.0], "elements": "O O O O O O Si O Si Si Si O O O O O Si Si Si O O O O O O Si Si Si O O O Si O O O O Si O O O O Si O O O O Si Si O O Si Si O O Si O O O O O Si Si Si Si O O O Si O O O Si O O Hf O O Hf O Hf O O O Hf O Hf O O O O Hf O Hf Hf Hf Hf O O O O O O Hf O O O Hf O Hf O O O O Hf O O Hf Hf O O O Hf O O Hf O Hf O O O Hf Hf O O O Hf Hf O O O O Hf O O Lu V O O O O O O Lu O Lu O O O Lu O V O O V O O O V", "tags": "101110011011010001010010011000100001011110010000100011110011111001010101211122122221221112212111211211222111121122221212211221122111221221112221111111111111111111111111", "positions_angstrom": [[7.928, 2.426, 10.273], [5.072, 6.774, 6.71], [6.416, 5.641, 9.837], [6.459, 3.146, 12.257], [1.918, 8.146, 11.81], [7.881, 7.636, 6.372], [1.552, 8.604, 6.715], [5.979, 8.708, 10.943], [4.742, 5.514, 9.849], [4.148, 9.952, 6.547], [8.852, 5.002, 13.044], [3.903, 6.744, 10.556], [2.979, 3.093, 6.617], [4.025, 2.167, 12.463], [3.766, 5.393, 8.439], [9.77, 1.144, 8.804], [4.413, 2.364, 6.848], [5.799, 8.732, 12.578], [8.202, 1.289, 9.208], [4.496, 4.195, 10.782], [1.189, 4.68, 8.199], [5.832, 3.13, 6.54], [2.305, 0.074, 12.459], [2.469, 7.542, 7.579], [9.342, 5.638, 5.651], [2.37, 6.767, 11.083], [3.836, 0.58, 12.102], [9.357, 4.074, 6.098], [6.7, 7.83, 8.564], [0.802, 9.751, 7.578], [1.253, 6.546, 9.953], [0.252, 5.694, 9.06], [4.373, 0.968, 6.0], [9.897, 6.681, 8.059], [2.63, 5.498, 6.116], [8.298, 7.621, 10.37], [3.447, 0.871, 9.001], [9.068, 3.472, 12.463], [0.727, 9.946, 10.242], [4.92, 10.136, 12.797], [7.811, 5.696, 12.033], [7.42, 2.819, 6.82], [1.883, 1.278, 8.818], [8.516, 1.161, 18.021], [0.444, 3.66, 6.01], [4.423, 2.023, 8.437], [1.805, 4.212, 6.742], [0.62, 0.262, 8.818], [5.044, 7.487, 13.23], [3.784, 10.035, 8.14], [9.432, 7.019, 6.519], [6.34, 7.835, 6.986], [9.806, 6.615, 16.65], [9.391, 5.246, 9.966], [7.181, 8.71, 9.874], [2.199, 5.457, 12.064], [8.34, 2.939, 5.412], [7.462, 1.465, 7.753], [0.851, 3.74, 14.081], [3.867, 0.524, 10.499], [4.904, 3.546, 12.208], [7.974, 6.018, 10.438], [8.324, 2.124, 19.348], [3.541, 6.37, 7.165], [8.438, 3.956, 7.496], [7.721, 10.234, 9.621], [2.795, 9.296, 5.842], [7.884, 2.47, 11.913], [5.598, 9.187, 6.422], [9.937, 9.529, 15.316], [0.24, 7.899, 5.976], [1.139, 9.586, 11.756], [6.896, 3.196, 22.17], [-0.177, 5.377, 20.413], [1.114, 6.899, 20.254], [6.899, 2.805, 19.54], [6.896, 10.197, 22.17], [3.057, 1.442, 22.667], [8.621, 1.816, 14.822], [0.392, 6.692, 23.762], [6.94, 1.444, 24.127], [9.424, 6.694, 22.368], [9.423, 3.193, 22.37], [6.469, 7.082, 19.827], [1.687, 4.942, 24.138], [0.392, 3.192, 23.762], [2.661, 8.363, 20.613], [3.229, 9.811, 18.53], [3.362, 1.176, 20.236], [6.939, 4.944, 24.125], [5.647, 3.191, 23.757], [0.095, 8.66, 20.181], [8.31, 4.943, 22.654], [-0.09, 8.486, 16.872], [0.739, 3.632, 20.298], [1.795, 10.138, 19.945], [-0.754, 1.442, 24.183], [9.505, 3.186, 19.211], [10.222, 5.941, 13.107], [4.5, 1.441, 24.188], [5.477, 2.23, 15.042], [1.96, 6.866, 18.394], [0.393, 10.191, 23.763], [-0.755, 4.943, 24.184], [1.646, 6.695, 22.181], [2.991, 1.301, 14.717], [8.249, 5.438, 16.507], [5.375, 0.893, 17.79], [3.43, 8.145, 17.475], [9.422, 10.192, 22.371], [8.488, 1.012, 20.5], [1.459, 3.754, 18.396], [4.17, 10.192, 22.375], [5.646, 6.691, 23.756], [1.687, 1.445, 24.139], [4.499, 8.441, 24.188], [6.587, 8.558, 16.648], [8.31, 1.442, 22.655], [0.784, 1.476, 19.963], [1.645, 3.196, 22.179], [6.897, 6.696, 22.17], [3.049, 4.959, 18.45], [2.206, 6.184, 14.629], [1.687, 8.444, 24.136], [3.059, 8.442, 22.665], [7.922, 8.404, 20.446], [6.056, 4.226, 18.6], [4.499, 4.942, 24.188], [6.939, 8.443, 24.124], [4.266, 3.263, 18.557], [9.024, 9.754, 19.463], [8.527, 10.21, 13.921], [-0.755, 8.441, 24.184], [4.17, 3.192, 22.375], [7.444, 5.866, 18.592], [5.647, 10.191, 23.757], [8.31, 8.442, 22.654], [2.576, 1.486, 17.546], [3.419, 3.736, 15.936], [6.98, 3.818, 16.888], [4.171, 6.691, 22.373], [3.057, 4.942, 22.666], [1.645, 10.198, 22.18], [2.455, 5.013, 20.426], [0.399, 1.875, 17.838], [-0.484, 2.813, 15.068], [4.46, 4.342, 13.56], [8.444, 8.808, 17.758], [7.208, 10.138, 15.549], [1.879, 8.76, 16.211], [0.329, 10.064, 18.214], [4.694, 8.419, 15.937], [4.634, 6.295, 14.922], [4.053, 6.106, 17.061], [6.933, 1.604, 16.435], [0.533, 1.554, 15.572], [8.094, 0.989, 12.435], [6.832, 6.734, 15.876], [1.526, 10.28, 14.705], [8.452, 4.796, 14.576], [3.924, 2.741, 14.744], [7.31, 8.888, 13.178], [5.02, 5.657, 19.625], [3.885, 1.354, 18.543], [5.638, 8.224, 18.438], [9.787, 3.585, 16.521], [0.02, 9.808, 12.893], [1.308, 5.328, 13.56]]}, "run_times": ["melt and quench of 2 cells with the learned potential PET-MAD, 64 runs (168 atoms): 2,407 to 5,410 s each on 4 vCPUs (AMD EPYC, Intel Xeon).", "r²SCAN relaxation, 128 runs (168 atoms): 108 to 1,601 s each on 16 vCPUs (AMD EPYC, Intel Xeon).", "HSE06 single point, 4 runs (168 atoms): 664 to 1,218 s each on 16 vCPUs (AMD EPYC, Intel Xeon)."]}